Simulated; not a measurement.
{"formula": "Cu3FeO6", "space_group": "Cmmm", "property": "refractive index and optical absorption", "method": {"name": "r²SCAN+U by independent particles, moved to HSE06's gap, without excitons, local fields, phonons or spin–orbit coupling", "program": "dft", "known_error": "We have no test on magnets, and in our tests on 54 other crystals with direct gaps over 1.2 eV, it missed the refractive index measured below the gap by 3% on average."}, "notes": ["HSE06 can hold up moments and open a false gap in a compound that is really a metal, as many with one d electron or a mixed valence are.", "The onsets share the error of HSE06's gap. In our tests on 44 magnetic insulators of 3d metals, HSE06 missed the measured gap, mostly an edge of absorption, by 0.7 eV on average, and was usually too wide.", "The remaining notes are on the crystal's structure and ground state.", "r²SCAN+U can choose the wrong magnetic order, or give one to a crystal that really has none."], "caution": "Some of these results are doubtful; see the notes after them.", "structure": {"cell": {"a": 6.777, "b": 9.527, "c": 3.049}, "sites": [["Cu", "2a", 0, 0, 0], ["Cu", "4f", 0.25, 0.25, 0.5], ["Fe", "2b", 0.5, 0, 0], ["O", "4j", 0, 0.3599, 0.5], ["O", "8p", 0.1965, 0.1265, 0]], "relaxed_in": "r²SCAN+U (U = 2.5 eV on Fe)", "starting_structure": "a calculated one from the Alexandria database"}, "values": {"refractive_index_at_long_wavelengths": 3.24, "electronic_permittivity": 10.5, "refractive_index_at_589_nm": 4.55, "refractive_index_at_589_nm_by_polarisation": {"along a": 4.67, "along b": 4.81, "along c": 4.13}, "birefringence_at_long_wavelengths": 0.436, "birefringence_at_589_nm": 0.678, "abbe_number": null, "onset_of_direct_absorption_at_1_per_μm_eV": 1.95, "onset_above_band_gap_eV": 0.12, "onset_of_direct_absorption_at_10_per_μm_eV": 2.18, "direct_absorption_at_589_nm_per_μm": 3.9, "efficiency_of_an_ideal_solar_cell_0.5_μm_thick_by_direct_absorption_percent": 22.4}, "ground_state": {"method": "r²SCAN+U", "program": "dft", "energy_above_hull_meV_per_atom": 71, "magnetic_order": "antiferromagnetic"}, "notes_on_the_results": {"notes": ["Every transition is moved up by 1.37 eV, which makes the least direct gap 1.84 eV, as in HSE06. That is also its band gap.", "The transition across r²SCAN+U's least direct gap is weak: its Kane energy 2|p|²/m is 0.01 eV, as a mean over polarisations (0.04 along a, 0.00 along b and 0.00 along c). The first transition at that point whose mean Kane energy is 1 eV or more lies 2.78 eV higher.", "Some polarisation reaches 1 per μm at 1.93 eV, and at 2.13 eV all of them do, a spread of 0.20 eV. By axis, it is first reached at 2.00 eV along a, 1.94 eV along b and 1.95 eV along c.", "Up to 9 eV, the mean ε₂, smoothed by 0.1 eV, has peaks of 18 at 2.7 eV, 17 at 3.5 eV and 2.5 at 8.2 eV.", "Light of 589 nm lies above the direct gap, so the index there is the real part of a complex one, which we haven't tested and which can change fast with the wavelength. The mean index rises by 0.3636 from 656 to 486 nm, for an Abbe number of 9.8, which doesn't count, since the crystal absorbs at or near those wavelengths.", "Sunlight (AM1.5G) offers 18.6 mA/cm² above the band gap of 1.84 eV, of which a film 500 nm thick on a mirror, with no reflection at its front, absorbs 15.9. With only the radiative loss of a perfect absorber with that gap, a film's efficiency would be 22.4%. That is as uncertain as the absorption near the edge.", "The shift exceeds the gap that it corrects, so the strength of the absorption near the edge is uncertain. Where that absorption is strong, the index is uncertain too, even at long wavelengths. In a magnet one shift for all transitions is crude, and those within an ion's own shell, which colour many such crystals, are missing. Its magnetic order, with its orbitals, has less symmetry than the given structure, and so adds to any difference between polarisations. Domains, or warmth, would average that part out.", "The order of its spins splits polarisations that the given structure makes alike, so the spread of the onsets is unsure, and the birefringence may owe something to that order.", "The remaining notes are on the crystal's structure and ground state.", "In its magnetic order, a distortion strains the crystal by up to 0.5% and shifts atoms by up to 0.03 Å, which is averaged out in the structure that is given.", "The crystal has moments on Cu, which has no U, and in our tests on such compounds the gap in r²SCAN+U was typically a third of HSE06's."]}, "run_times": {"this_property": ["HSE06 single point with band energies (20 atoms, 45 k-points, bands at 9 k-points, spin-polarised): 49 s on 16 vCPUs (AMD EPYC).", "r²SCAN+U single point with independent-particle optics (20 atoms, 192 k-points, 168 bands, k·p interpolation between the k-points, spin-polarised): 69 s on 16 vCPUs (AMD EPYC).", "r²SCAN+U single point with independent-particle optics (20 atoms, 192 k-points, 1 k-point for the optics, 33 empty bands, spin-polarised): 54 s on 16 vCPUs (AMD EPYC).", "Together these used 46 vCPU-minutes."]}}